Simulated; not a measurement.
{"formula": "Ga7AlAs8", "space_group": "F-43m", "property": "a dopant's or impurity's charge states, levels and formation energy", "of": {"defect": "Rh on Al's site"}, "series": ["Guests on Al's site in Ga7AlAs8 (F-43m)", "Rh on Al's site in different crystals"], "results": {"r²SCAN": {"method": {"name": "r²SCAN supercell at one k-point, searched from several starting structures in PBEsol, corrected for its size, and set against HSE06's band edges, with the energies of the states that are stable or nearly so from a larger supercell of 128 atoms at four k-points", "program": "VASP 6.6.1 for the supercells and the alignment of the band edges, and our DFT code for the host's permittivities, gap in HSE06 and competing phases, with our own scripts for the search, the relaxations and the size correction", "known_error": "As it's run here, against 33 measured levels of 4d and 5d metals on a site (21 in Si or Ge), this method was 0.18 eV off on average, or 14% of the gap (35% at worst), and mostly too high, where guessing mid-gap is 26% off. Any that it didn't find in the gap (5) count as at its edge. That passed our mark. The tests of the method as it's run here weren't blind: the calculation, and our rules for which values count, were refined after results on those cases had been seen, though nothing was fitted to them. Formation energies were checked only for 8 interstitial 3d metals in Si, and were 0.43 eV (16%) from measured ones on average, and mostly too low.", "formation_energies": "They are VASP's, all shifted by under 0.01 eV, which is our DFT code's difference from it on single points at a charge of −1, each with its own elements. That is because VASP's PAW files here are lighter."}, "values": {"host_band_gap_in_HSE06_eV": 1.48, "stable_charges": [2, 1, 0, -1], "transition_levels": [{"charges": "+2/+1", "above_valence_band_eV": 0.04, "below_conduction_band_eV": 1.44}, {"charges": "+1/0", "above_valence_band_eV": 0.59, "below_conduction_band_eV": 0.9}, {"charges": "0/-1", "above_valence_band_eV": 0.7, "below_conduction_band_eV": 0.78}], "formation_energy_with_fermi_level_at_valence_band_top_eV": {"+2": 1.98, "+1": 2.02, "0": 2.61, "-1": 3.31, "-2": 4.88, "-3": 6.99}, "formation_energy_with_fermi_level_in_mid_gap_eV": 2.57, "growth_for_these_energies": {"favours_the_defect": "most", "chemical_potentials_from_elements_at_0_K_eV": {"Rh": -1.3, "Al": -1.03}, "in_equilibrium_with": ["solid RhAs₃ from the Materials Project", "solid AlAs from the Materials Project", "solid RhAl from the Materials Project"]}, "unpaired_electrons": {"+2": 0, "+1": 1, "0": null, "-1": null}, "capture_of_a_carrier": {"check_of_the_relaxation_energy": {"method": "r²SCAN in VASP, on its own structures, corrected for each cell's size", "in_the_first_supercell_at_one_k_point_eV": 0.17, "in_128_atoms_with_four_k_points_eV": 0.01, "note": "If the defect's level is nearly degenerate, those four can hide a real Jahn–Teller distortion, and that cell's value may itself be too low."}, "doubt": "In r²SCAN a larger supercell with four k-points makes the relaxation energy 94% lower. If the defect's level is nearly degenerate, those four can hide a real Jahn–Teller distortion, and that cell's value may itself be too low. Neither cell's value is known to be right. This capture's own is the first cell's, so it and the distance, Huang–Rhys factor, barrier and emission that go with it can't be trusted. The zero-phonon line doesn't depend on it.", "charge_before": 1, "captures": "electron", "zero_phonon_line_eV": 0.9, "relaxation_energy_eV": 0.17, "mean_phonon_energy_meV": 21, "huang_rhys_factor": null, "classical_barrier_to_nonradiative_capture_eV": null, "emission_peak_if_radiative_eV": null, "emission_width_at_300_K_eV": null}}, "bader_charges": {"method": "Bader's partition of r²SCAN's density in our DFT code, on VASP's structures and spins, in units of e. They are usually much smaller than formal charges.", "by_the_cell's_charge": {"+2": {"guest": -0.05, "atom_that_it_replaces": 2.1, "nearest_neighbours": [{"element": "As", "count": 4, "mean_charge": -0.45, "in_the_perfect_crystal": -1.11}]}, "+1": {"guest": -0.05, "atom_that_it_replaces": 2.1, "nearest_neighbours": [{"element": "As", "count": 4, "mean_charge": -0.49, "in_the_perfect_crystal": -1.11}]}, "0": {"guest": -0.12, "atom_that_it_replaces": 2.1, "nearest_neighbours": [{"element": "As", "count": 4, "mean_charge": -0.51, "in_the_perfect_crystal": -1.11}]}, "−1": {"guest": -0.02, "atom_that_it_replaces": 2.1, "nearest_neighbours": [{"element": "As", "count": 4, "mean_charge": -0.61, "in_the_perfect_crystal": -1.11}]}}}, "second_code": {"method": "Our DFT code repeated the stable states in r²SCAN as single points on VASP's structures and spins, with its own PAW files and its own energies of the elements. It then searched each for a lower electronic state, with the spin free and the atoms held. The structures, the band edges, any change in a larger supercell and any hydrogen-like estimate are taken from the first calculation, so those aren't checked.", "levels_above_valence_band": {"(+2/+1)": {"VASP_eV": 0.04, "dft_eV": 0.04, "difference_as_percent_of_the_gap": -0.1}, "(+1/0)": {"VASP_eV": 0.59, "dft_eV": 0.59, "difference_as_percent_of_the_gap": 0.1}, "(0/−1)": {"VASP_eV": 0.7, "dft_eV": 0.69, "difference_as_percent_of_the_gap": -0.7}}, "formation_energy_from_the_elements_in_mid_gap": {"VASP_eV": 2.3, "dft_eV": 2.3, "difference_as_percent": -0.1}, "search_by_charge": {"+2": "It found no state more than 0.05 eV lower.", "+1": "It found no state more than 0.05 eV lower.", "0": "It found no state more than 0.05 eV lower.", "−1": "It found no state more than 0.05 eV lower."}}, "g0w0": {"method": "Our DFT code ran G₀W₀ from r²SCAN, without spin–orbit coupling, on the host's own cell, with a k-mesh of 2×2×2, and on the defect's closed shells, with the supercell's 64 sites and one k-point. A closed shell's quasiparticle gives the level with the atoms held, and our own code corrects that for the cell's size, taking its charge as a point. VASP's energy of the relaxation that follows is added where an electron leaves, and subtracted where one arrives. A level that takes several electrons at once is the mean of its steps. These levels weren't converged in the cell's size or checked against measurements, and a d or f level can depend strongly on the functional from which G₀W₀ starts.", "host's_gap_eV": 1.55, "levels": {"(+2/+1)": {"r²SCAN's_level_as_percent_of_HSE06's_gap": 3, "G₀W₀'s_level_above_its_valence_band_eV": 0.09, "as_percent_of_its_gap": 6, "steps": [{"from_charge": 2, "to_charge": 1, "G₀W₀'s_level_with_the_atoms_held_eV": 0.1, "r²SCAN's_relaxation_energy_eV": 0.14, "change_in_a_larger_supercell_eV": 0.13}]}, "(+1/0)": {"r²SCAN's_level_as_percent_of_HSE06's_gap": 40, "G₀W₀'s_level_above_its_valence_band_eV": 0.62, "as_percent_of_its_gap": 40, "steps": [{"from_charge": 0, "to_charge": 1, "G₀W₀'s_level_with_the_atoms_held_eV": 0.36, "r²SCAN's_relaxation_energy_eV": 0.13, "change_in_a_larger_supercell_eV": 0.13}]}}}}, "HSE06": {"method": {"name": "HSE06 supercell at one k-point, with the atoms relaxed from where r²SCAN left them after a search in PBEsol, and corrected for its size, with r²SCAN's changes of energy in a larger supercell of 128 atoms at four k-points", "program": "Our DFT code, after the semilocal runs in VASP 6.6.1, with our own scripts for the search, the relaxations and the size correction", "known_error": "As it's run here, against 33 measured levels of 4d and 5d metals on a site (21 in Si or Ge), this method was 0.12 eV off on average, or 10% of the gap (32% at worst), and mostly too high, where guessing mid-gap is 26% off. Any that it didn't find in the gap (6) count as at its edge. That passed our mark. The tests of the method as it's run here weren't blind: the calculation, and our rules for which values count, were refined after results on those cases had been seen, though nothing was fitted to them."}, "values": {"host_band_gap_eV": 1.48, "stable_charges": [1, 0, -1], "transition_levels": [{"charges": "+1/0", "above_valence_band_eV": 0.5, "below_conduction_band_eV": 0.98}, {"charges": "0/-1", "above_valence_band_eV": 0.57, "below_conduction_band_eV": 0.91}], "capture_of_a_carrier": {"check_of_the_relaxation_energy": {"method": "r²SCAN in VASP, on its own structures, corrected for each cell's size", "in_the_first_supercell_at_one_k_point_eV": 0.17, "in_128_atoms_with_four_k_points_eV": 0.01, "note": "If the defect's level is nearly degenerate, those four can hide a real Jahn–Teller distortion, and that cell's value may itself be too low."}, "doubt": "In r²SCAN a larger supercell with four k-points makes the relaxation energy 94% lower. If the defect's level is nearly degenerate, those four can hide a real Jahn–Teller distortion, and that cell's value may itself be too low. Neither cell's value is known to be right. This capture's own is the first cell's, so it and the distance, Huang–Rhys factor, barrier and emission that go with it can't be trusted. The zero-phonon line doesn't depend on it.", "charge_before": 1, "captures": "electron", "zero_phonon_line_eV": 0.98, "relaxation_energy_eV": 0.17, "mean_phonon_energy_meV": 20, "huang_rhys_factor": null, "classical_barrier_to_nonradiative_capture_eV": null, "emission_peak_if_radiative_eV": null, "emission_width_at_300_K_eV": null}}}, "DD-RSH-CAM": {"method": {"name": "DD-RSH-CAM supercell at one k-point, with the atoms relaxed from where r²SCAN left them after a search in PBEsol, and corrected for its size, with r²SCAN's changes of energy in a larger supercell of 128 atoms at four k-points", "program": "Our DFT code, after the semilocal runs in VASP 6.6.1, with our own scripts for the search, the relaxations and the size correction", "known_error": "As it's run here, against 31 measured levels of 4d and 5d metals on a site (21 in Si or Ge), this method was 0.17 eV off on average, or 13% of the gap (32% at worst), and mostly too high, where guessing mid-gap is 25% off. Any that it didn't find in the gap (6) count as at its edge. That passed our mark. It gave no value for 2 more. The tests of the method as it's run here weren't blind: the calculation, and our rules for which values count, were refined after results on those cases had been seen, though nothing was fitted to them."}, "values": {"host_band_gap_eV": 1.71, "stable_charges": [1, -1, -2], "further_charges_may_be_stable": true, "transition_levels": [{"charges": "+1/-1", "above_valence_band_eV": 0.49, "below_conduction_band_eV": 1.22}, {"charges": "-1/-2", "above_valence_band_eV": 1.69, "below_conduction_band_eV": 0.02}]}}}, "agreement": "The functionals r²SCAN, HSE06 and DD-RSH-CAM agree that this defect can turn positive (a donor level) or negative (an acceptor level), but not on its charges: in r²SCAN it is stable at a charge of +2, +1, 0 and −1; in HSE06 at +1, 0 and −1; in DD-RSH-CAM at +1, −1 and −2. A level counts here however deep it is, and needn't dope the crystal. Further charges may be stable in DD-RSH-CAM. Of the levels that can be compared, (0/−1) differs most: r²SCAN and HSE06 put it 47% and 39% of the way up their gaps, and differ by 8% of the gap. These results aren't independent: the hybrids start from r²SCAN's structures and spins, or from each other's, and try no other charge, and r²SCAN takes HSE06's band edges.", "formation_energy_from_the_elements_in_mid_gap": {"about": "The guest comes from its element at 0 K, and any atom that it replaces returns to its own, so no compound limits their chemical potentials. The Fermi level is in the middle of HSE06's gap, and each method has its own lowest charge there. The elements have r²SCAN's structures and magnetic orders in each method, but for weak moments and moves worth under 0.05 eV, and any change that r²SCAN found in a larger supercell is added in each. Unless it's noted otherwise, the r²SCAN and rev-vdW-DF2 values are VASP's, shifted by our DFT code's difference from it on single points in r²SCAN. The HSE06 value comes from the same code and supercells as its levels, with no dispersion forces. The rev-vdW-DF2 value comes from single points in VASP on r²SCAN's structures and spins, at each charge within 0.5 eV of the lowest in r²SCAN. HSE06's and rev-vdW-DF2's formation energies haven't been checked against measurements. The charge in mid-gap is −1 in r²SCAN, −1 in HSE06, 0 in rev-vdW-DF2. HSE06's value rests on elemental Rh, and a hybrid is poorly suited to a metal with partly filled d bands.", "r²SCAN": {"program": "VASP, shifted towards our DFT code", "charge": -1, "energy_eV": 2.3}, "HSE06": {"program": "our DFT code", "charge": -1, "energy_eV": 2.0, "by_charge_with_fermi_level_at_valence_band_top_eV": {"+1": 1.67, "0": 2.17, "−1": 2.74}}, "rev-vdW-DF2": {"program": "VASP, shifted towards our DFT code", "charge": 0, "energy_eV": 2.11}, "agreement": {"on_the_sign": "they agree", "spread_eV": 0.3, "spread_as_percent_of_the_mean_size": 14}}, "explaining_quantities": {"about": "These are for the first supercell, and the charges that came out stable, except those whose energy is only an estimate. Each functional relaxes from the last one's structure, and stops once it's predicted to gain under 8 meV more (16 in r²SCAN, after its first step), so distances may be a few hundredths of an Å off its own minimum, or still the last one's. One k-point can split bonds that should be equal, by as much as 6% for a soft centre in a narrow gap, and so a splitting of that size doesn't show a real distortion. A guest's move off its site may be false too. Orbitals are Kohn–Sham ones at the supercell's one k-point, which misses the band edges, and count from that functional's own valence-band top with no correction for the cell's charge, so they aren't transition levels. The nearest atoms needn't all be bonded.", "host_band_edges_on_r²SCAN's_structure_with_the_mean_potentials_aligned": {"r²SCAN": {"valence_band_top_eV": 0.0, "conduction_band_bottom_eV": 1.06}, "HSE06": {"valence_band_top_eV": -0.17, "conduction_band_bottom_eV": 1.31}}, "host_static_permittivity_in_r²SCAN_principal_values": [13.1, 13.1, 13.1], "r²SCAN": {"moments_and_shares": "within VASP's atomic spheres", "nearest_atoms_of_the_replaced_atom_Å": {"As": [2.45, 2.45, 2.45, 2.45]}, "by_charge": {"+2": {"nearest_atoms_Å": {"As": [2.37, 2.39, 2.39, 2.39]}, "guest_off_its_site_Å": 0.05, "largest_move_of_a_host_atom_Å": 0.13, "the_cell's_moment_μB": 0, "highest_filled_orbital": {"eV": -0.35, "percent_on_the_guest": 7}, "lowest_empty_orbital": {"eV": 0.14, "percent_on_the_guest": 46}}, "+1": {"nearest_atoms_Å": {"As": [2.39, 2.39, 2.39, 2.41]}, "guest_off_its_site_Å": 0.0, "largest_move_of_a_host_atom_Å": 0.08, "the_cell's_moment_μB": 1, "moment_on_the_guest_μB": 0.45, "highest_filled_orbital": {"eV": -0.07, "percent_on_the_guest": 43}, "lowest_empty_orbital": {"eV": 0.52, "percent_on_the_guest": 50}}, "0": {"is_settled": false, "nearest_atoms_Å": {"As": [2.37, 2.37, 2.37, 2.42]}, "guest_off_its_site_Å": 0.1, "largest_move_of_a_host_atom_Å": 0.17, "the_cell's_moment_μB": 0, "highest_filled_orbital": {"eV": 0.27, "percent_on_the_guest": 48}, "lowest_empty_orbital": {"eV": 0.87, "percent_on_the_guest": 45}}, "-1": {"is_settled": false, "nearest_atoms_Å": {"As": [2.42, 2.42, 2.42, 2.42]}, "guest_off_its_site_Å": 0.02, "largest_move_of_a_host_atom_Å": 0.05, "the_cell's_moment_μB": 3, "moment_on_the_guest_μB": 1.36, "highest_filled_orbital": {"eV": 0.57, "percent_on_the_guest": 36}, "lowest_empty_orbital": {"eV": 1.02, "percent_on_the_guest": 56}}}}, "HSE06": {"moments_and_shares": "Hirshfeld's and Voronoi's, in our DFT code", "nearest_atoms_of_the_replaced_atom_Å": {"As": [2.45, 2.45, 2.45, 2.45]}, "by_charge": {"+1": {"nearest_atoms_Å": {"As": [2.38, 2.38, 2.38, 2.41]}, "guest_off_its_site_Å": 0.01, "largest_move_of_a_host_atom_Å": 0.1, "the_cell's_moment_μB": 1, "moment_on_the_guest_μB": 0.49, "highest_filled_orbital": {"eV": -0.23, "percent_on_the_guest": 25}, "lowest_empty_orbital": {"eV": 0.88, "percent_on_the_guest": 35}}, "0": {"nearest_atoms_Å": {"As": [2.36, 2.36, 2.36, 2.43]}, "guest_off_its_site_Å": 0.12, "largest_move_of_a_host_atom_Å": 0.2, "the_cell's_moment_μB": 0, "highest_filled_orbital": {"eV": 0.08, "percent_on_the_guest": 29}, "lowest_empty_orbital": {"eV": 1.26, "percent_on_the_guest": 33}}, "-1": {"nearest_atoms_Å": {"As": [2.42, 2.42, 2.42, 2.42]}, "guest_off_its_site_Å": 0.02, "largest_move_of_a_host_atom_Å": 0.05, "the_cell's_moment_μB": 3, "moment_on_the_guest_μB": 1.53, "highest_filled_orbital": {"eV": 0.41, "percent_on_the_guest": 21}, "lowest_empty_orbital": {"eV": 1.51, "percent_on_the_guest": 40}}}}, "DD-RSH-CAM": {"moments_and_shares": "Hirshfeld's and Voronoi's, in our DFT code", "nearest_atoms_of_the_replaced_atom_Å": {"As": [2.44, 2.44, 2.44, 2.44]}, "by_charge": {"+1": {"nearest_atoms_Å": {"As": [2.37, 2.37, 2.37, 2.4]}, "guest_off_its_site_Å": 0.01, "largest_move_of_a_host_atom_Å": 0.09, "the_cell's_moment_μB": 1, "moment_on_the_guest_μB": 0.6, "highest_filled_orbital": {"eV": -0.27, "percent_on_the_guest": 21}, "lowest_empty_orbital": {"eV": 0.96, "percent_on_the_guest": 25}}, "-1": {"nearest_atoms_Å": {"As": [2.43, 2.43, 2.43, 2.43]}, "guest_off_its_site_Å": 0.03, "largest_move_of_a_host_atom_Å": 0.04, "the_cell's_moment_μB": 3, "moment_on_the_guest_μB": 1.69, "highest_filled_orbital": {"eV": 0.32, "percent_on_the_guest": 16}, "lowest_empty_orbital": {"eV": 1.74, "percent_on_the_guest": 39}}, "-2": {"nearest_atoms_Å": {"As": [2.41, 2.41, 2.41, 2.41]}, "guest_off_its_site_Å": 0.15, "largest_move_of_a_host_atom_Å": 0.11, "the_cell's_moment_μB": 2, "moment_on_the_guest_μB": 1.27, "highest_filled_orbital": {"eV": 0.62, "percent_on_the_guest": 36}, "lowest_empty_orbital": {"eV": 2.17, "percent_on_the_guest": 0}}}}}, "structure": {"host": {"relaxed_in": "r²SCAN", "relaxed_by": "our DFT code", "cell": {"a": 11.34}, "sites": [["Ga", "4a", 0, 0, 0], ["Ga", "24g", 0.0002, 0.25, 0.25], ["Al", "4b", 0.5, 0.5, 0.5], ["As", "16e", 0.3751, 0.3751, 0.3751], ["As", "16e", 0.875, 0.875, 0.875]], "starting_structure": "an ordered model of a disordered alloy, made by putting other elements into a structure from the Materials Project or the Crystallography Open Database and relaxing it with the learned potential PET-OMat"}, "defect_in_r²SCAN": {"supercell_vectors_Å": [[0.0, 11.34, 0.0], [-11.34, 0.0, 0.0], [0.0, 0.0, 11.34]], "the_16_nearest_atoms_from_the_guest_by_charge_Å": {"+2": [["As", 1.37, 1.37, -1.36], ["As", -1.34, 1.45, 1.35], ["As", 1.45, -1.34, 1.35], ["As", -1.35, -1.35, -1.45], ["Ga", -2.8, -2.8, -0.01], ["Ga", 0.02, -2.8, 2.81], ["Ga", -2.8, 0.02, 2.81], ["Ga", 0.09, -2.8, -2.89], ["Ga", -2.8, 0.08, -2.88], ["Ga", 2.89, -2.8, -0.08], ["Ga", -2.8, 2.89, -0.08], ["Ga", 2.89, 0.09, 2.81], ["Ga", 0.09, 2.89, 2.81], ["Ga", 2.87, -0.01, -2.86], ["Ga", -0.01, 2.87, -2.86], ["Ga", 2.87, 2.87, 0.02]], "+1": [["As", -1.39, 1.36, 1.39], ["As", 1.36, -1.39, 1.39], ["As", -1.39, -1.39, -1.35], ["As", 1.39, 1.39, -1.39], ["Ga", -2.82, 0.04, -2.83], ["Ga", 0.04, -2.82, -2.84], ["Ga", -2.82, 2.84, -0.04], ["Ga", 2.84, -2.82, -0.04], ["Ga", 2.84, 0.04, 2.82], ["Ga", 0.04, 2.84, 2.82], ["Ga", -2.84, -2.84, 0.02], ["Ga", -0.01, -2.84, 2.84], ["Ga", -2.84, -0.01, 2.85], ["Ga", 0.01, 2.85, -2.84], ["Ga", 2.85, 0.01, -2.84], ["Ga", 2.84, 2.85, -0.01]], "0, not settled": [["As", -1.45, 1.19, 1.44], ["As", 1.2, -1.45, 1.43], ["As", -1.43, -1.44, -1.23], ["As", 1.39, 1.38, -1.42], ["Ga", -0.04, 2.73, 2.84], ["Ga", -2.85, 2.72, 0.03], ["Ga", 2.74, -0.05, 2.84], ["Ga", 2.79, 2.79, -0.01], ["Ga", 2.73, -2.85, 0.03], ["Ga", -2.85, -0.05, -2.75], ["Ga", -0.01, 2.79, -2.82], ["Ga", -0.04, -2.85, -2.75], ["Ga", 2.8, -0.02, -2.82], ["Ga", -2.9, -2.9, 0.06], ["Ga", -0.08, -2.91, 2.9], ["Ga", -2.91, -0.08, 2.9]], "-1, not settled": [["As", 1.4, 1.39, -1.39], ["As", -1.39, -1.39, -1.43], ["As", -1.39, 1.43, 1.39], ["As", 1.43, -1.38, 1.39], ["Ga", -2.81, -2.81, -0.04], ["Ga", -2.81, 0.04, 2.81], ["Ga", 0.05, -2.81, 2.81], ["Ga", -2.81, 0.0, -2.85], ["Ga", 0.0, -2.81, -2.85], ["Ga", -2.81, 2.85, 0.0], ["Ga", 2.85, -2.81, 0.0], ["Ga", 2.85, 0.0, 2.81], ["Ga", 0.0, 2.85, 2.81], ["Ga", 0.04, 2.83, -2.83], ["Ga", 2.84, 0.04, -2.83], ["Ga", 2.84, 2.83, -0.04]]}}}, "notes": {"on all the methods": ["Charges from +2 to −4 were calculated, in a supercell of 64 atoms whose images lie 11.3 Å apart. There, at one mean-value k-point, away from Γ, VASP relaxed 52 defect structures with PBEsol, and then, with r²SCAN, the best at each charge that the defect held. A relaxation stops, often at its first step in the second functional, once it is predicted to gain under 4 meV more in the first or 8 meV in the second (16 after its first step), and that gain is counted. One that runs out of steps may have up to 50 meV left. The size correction (after Kumagai and Oba) uses a static permittivity of 13.1. Of the structures in PBEsol, 28 began from random distortions, at charges of +2, +1, 0, −1 and −2. Where PBEsol left other forms near the best there, the lowest few were relaxed in r²SCAN too. That stage found no clearly lower state that is counted. At the end the best structure was also tried with the net moment that a hybrid had found in a first pass: 3 μB at −1. That one was relaxed in r²SCAN in the first supercell and, if it was sound there, in the larger one, which decides. That lowered r²SCAN's own state by 0.17 eV at −1. No such find was supplied at other charges, whose changes in the larger supercell stay as they were.", "An electron that might trap itself beside it wasn't sought.", "Only the nearest neighbours are listed, so longer bonds may be left out.", "Every value leaves out spin–orbit coupling, which in r²SCAN narrows the host's gap by 0.10 eV (10%).", "The host was relaxed with its symmetry kept. On a coarser k-mesh that both codes took, VASP's gap with the supercell's PAW files differs from our DFT code's in HSE06 by −0.015 eV (−1.0%), and in DD-RSH-CAM by −0.066 eV (−3.8%). The conduction-band bottom is set by our DFT code's gap, so depths below it from VASP's cells would change by as much against VASP's own.", "DD-RSH-CAM's share of exact exchange comes from the electronic permittivity in r²SCAN, and wasn't made self-consistent. Fitted to the screening in the random-phase approximation on r²SCAN's bands, its inverse range is 1.20 Å⁻¹.", "The search can still miss a lower structure. In 91 settled defects of a random sample, twelve further random starting structures at each charge that they held lowered the least energy at some Fermi level by over 0.1 eV in 11, in r²SCAN's first supercell. The median of those falls was 0.4 eV (17% of the gap), and the largest 1.9 eV. Counting unstable charges too, 27 of 424 states fell by over 0.1 eV. This record's values include no such further random structures.", "To scale any error here, 0.1 eV is 6.7% of this crystal's gap in HSE06. The tests and other runs of ours that the methods' notes cite mostly used earlier builds of the programs."], "on r²SCAN": ["Aligned by the mean electrostatic potential, HSE06's valence-band top lies 0.17 eV below r²SCAN's, and its conduction-band bottom 0.25 eV above r²SCAN's, whose gap is 1.06 eV with the supercell's settings. Unless it is said below, a deep level stays put while those edges move, so its depth changes by that edge's shift.", "With r²SCAN, VASP also relaxed the states that are stable or nearly so in a larger supercell, of 128 atoms whose images lie 16.0 Å apart, and corrected them likewise. That changed their energies by +0.07 eV at +2, +0.20 eV at +1, +0.34 eV at 0, 0.00 eV at −1 and +0.23 eV at −2. In that cell they and the perfect crystal were last relaxed with four k-points in place of one, which by itself changed their energies by up to 0.28 eV. The results include those changes, while the structures and the relaxation that follows a capture are the first cell's. Any other charge takes the change of the nearest one that was repeated. Counting from the valence-band top, the first cell alone gave (+1/0) at 0.45 eV; (0/−1) at 1.04 eV; (−1/−2) at 1.34 eV. A still larger cell might move (+2/+1), (+1/0), (0/−1) and the formation energy by up to as much again, either way.", "At a charge of 0, it has 4 As at 2.37 to 2.42 Å, where Al had 4 As at 2.45 Å. At a charge of −1, with three unpaired electrons and 64% of the atoms' spin on one Rh, it has 4 As at 2.42 Å, where Al had 4 As at 2.45 Å. At a charge of +1, with one unpaired electron and 62% of the atoms' spin on one Rh, it has 4 As at 2.39 Å, where Al had 4 As at 2.45 Å. At a charge of +2, it has 4 As at 2.39 Å, where Al had 4 As at 2.45 Å.", "These energies put the crystal 2 meV per atom above its competing phases of other formulas, which is within the functional's error, so it is taken as level with them, which narrows the chemical potentials' range or fixes them.", "At a charge of +1 the defect can capture an electron from the conduction-band bottom, which frees 0.90 eV. The atoms then move, by 2.5 amu^½ Å in mass-weighted distance, and give 0.17 eV to phonons. By the forces that set off that motion, the phonons' mean energy is 21 meV. Any error in HSE06's gap passes into these energies. This isn't the light of a transition within Rh's own d or f shells, which wasn't calculated. In our tests of an earlier version of this method in GaN, emission peaks were 0.15 to 0.9 eV too low, or 4 to 26% of its gap. In r²SCAN a larger supercell with four k-points makes the relaxation energy 94% lower. If the defect's level is nearly degenerate, those four can hide a real Jahn–Teller distortion, and that cell's value may itself be too low. Neither cell's value is known to be right. This capture's own is the first cell's, so it and the distance, Huang–Rhys factor, barrier and emission that go with it can't be trusted. The zero-phonon line doesn't depend on it.", "Where Rh has a partly filled d or f shell, its levels are less sure, since r²SCAN misplaces such a shell. The spin isn't settled, since in the first supercell, with two unpaired electrons the charge of 0 lies only about 0.15 eV higher than with none; and with one unpaired electron the charge of −1 lies only about 0.01 eV higher than with three. That near the valence-band top, and at so high a charge, (+2/+1) may not lie in the gap at all, given the error of the correction for the cell's size. No sure result came of the search for a distortion that traps a hole at a charge of 0, so a lower state at a charge of +1 may have been missed.", "With the Fermi level at the valence-band top, the formation energy is 9.42 eV at a charge of −4. By these runs that charge is never stable, and in a larger cell the defect may not keep it.", "The level (+2/+1) lies inside r²SCAN's own valence band, and would leave the gap if it moved with that edge to HSE06's. The charge 0 is stable by only 0.06 eV, which is within this method's error, so it may not be stable at all.", "The chemical potentials rest on energies at 0 K in r²SCAN, by our DFT code, of the elements, the host and any competing phases, each relaxed within its symmetry and searched for lower magnetic states in small cells. Those phases were picked from lists of known and predicted crystals by earlier calculations and learned potentials' estimates, so one may have been missed. Unmeasured cells that seem to be only the host with a little of the guest weren't counted."], "on HSE06": ["Our DFT code then relaxed the perfect cell and nine of the defect's structures in HSE06, on the same lattice. The perfect cell's atoms hardly moved. The valence-band top and the gap of 1.48 eV are HSE06's by our DFT code for the crystal's own cell, whose atoms were relaxed likewise, but on a k-mesh and with its symmetry kept. That hardly changed the gap.", "At each structure's end our DFT code searched for a lower electronic state, with the net spin free. The atoms were held in that search, so it can miss a state that is lower only once they have moved. For the states that count it found none more than 0.03 eV lower.", "With r²SCAN, VASP also relaxed the states that are stable or nearly so in a larger supercell, of 128 atoms whose images lie 16.0 Å apart, and corrected them likewise. That changed their energies by +0.07 eV at +2, +0.20 eV at +1, +0.34 eV at 0, 0.00 eV at −1 and +0.23 eV at −2. In that cell they and the perfect crystal were last relaxed with four k-points in place of one, which by itself changed their energies by up to 0.28 eV. HSE06 wasn't run in that cell, and its energies at those charges are given the same changes. A still larger cell might move a level by up to as much again, either way. Any other charge takes the change of the nearest one that was repeated.", "As the Fermi level rises through the gap, the defect's charge goes from +1 to 0, then −1. (+1/0) lies 0.50 eV above the valence-band top and 0.98 eV below the conduction-band bottom. (0/−1) lies 0.57 eV above the valence-band top and 0.91 eV below the conduction-band bottom.", "Counting from the valence-band top, the study from r²SCAN's energies, in the same gap, has (+2/+1) at 0.04 eV; (+1/0) at 0.59 eV; (0/−1) at 0.70 eV.", "At a charge of 0, it has 4 As at 2.36 to 2.43 Å, where Al had 4 As at 2.45 Å. At a charge of +1, with one unpaired electron and 46% of the atoms' spin on one Rh, it has 4 As at 2.38 to 2.41 Å, where Al had 4 As at 2.45 Å. At a charge of −1, with three unpaired electrons and 51% of the atoms' spin on one Rh, it has 4 As at 2.42 Å, where Al had 4 As at 2.45 Å.", "The defect's own relaxation in HSE06 gained 0.01 eV at +2, 0.01 eV at +1, 0.01 eV at 0, 0.01 eV at −1, 0.01 eV at −2, 0.01 eV at −3 and 0.02 eV at −4.", "At a charge of +1 the defect can capture an electron from the conduction-band bottom, which frees 0.98 eV. The atoms then move, by 2.8 amu^½ Å in mass-weighted distance, and give 0.17 eV to phonons. By the forces that set off that motion, the phonons' mean energy is 20 meV. Any error in HSE06's gap passes into these energies. This isn't the light of a transition within Rh's own d or f shells, which wasn't calculated. This hybrid's light, as it's calculated here, wasn't checked against measurement. In r²SCAN a larger supercell with four k-points makes the relaxation energy 94% lower. If the defect's level is nearly degenerate, those four can hide a real Jahn–Teller distortion, and that cell's value may itself be too low. Neither cell's value is known to be right. This capture's own is the first cell's, so it and the distance, Huang–Rhys factor, barrier and emission that go with it can't be trusted. The zero-phonon line doesn't depend on it.", "Where Rh has a partly filled d or f shell, its levels are less sure, since its starting structures and spins come from semilocal functionals, and a hybrid too can misplace such a shell. No sure result came of the search for a distortion that traps a hole at a charge of 0, so a lower state at a charge of +1 may have been missed.", "The charge 0 is stable by only 0.03 eV, which is within this method's error, so it may not be stable at all."], "on DD-RSH-CAM": ["Our DFT code then relaxed the perfect cell and nine of the defect's structures in DD-RSH-CAM, on the same lattice. The perfect cell's atoms moved by up to 0.01 Å, which gained 0.00 eV, and the defect's structures were given the same moves beforehand. The valence-band top and the gap of 1.71 eV are DD-RSH-CAM's by our DFT code for the crystal's own cell, whose atoms were relaxed likewise, but on a k-mesh and with its symmetry kept. That hardly changed the gap. DD-RSH-CAM's share of exact exchange falls from 100% at short range to 9% at long range, which is the inverse of the crystal's electronic permittivity, and is half way between at 0.4 Å.", "At each structure's end our DFT code searched for a lower electronic state, with the net spin free. The atoms were held in that search, so it can miss a state that is lower only once they have moved. For the states that count it found none more than 0.03 eV lower.", "With r²SCAN, VASP also relaxed the states that are stable or nearly so in a larger supercell, of 128 atoms whose images lie 16.0 Å apart, and corrected them likewise. That changed their energies by +0.07 eV at +2, +0.20 eV at +1, +0.34 eV at 0, 0.00 eV at −1 and +0.23 eV at −2. In that cell they and the perfect crystal were last relaxed with four k-points in place of one, which by itself changed their energies by up to 0.28 eV. DD-RSH-CAM wasn't run in that cell, and its energies at those charges are given the same changes. A still larger cell might move a level by up to as much again, either way. Any other charge takes the change of the nearest one that was repeated.", "As the Fermi level rises through the gap, the defect's charge goes from +1 to −1, then −2. (+1/−1) lies 0.49 eV above the valence-band top and 1.22 eV below the conduction-band bottom. It takes more than one electron at once, but there the charge 0 lies 0.05 eV higher, so near that a negative U isn't shown. (−1/−2) lies 1.69 eV above the valence-band top and 0.02 eV below the conduction-band bottom.", "Counting from the valence-band top, the study from r²SCAN's energies, in HSE06's gap of 1.5 eV, has (+2/+1) at 0.04 eV; (+1/0) at 0.59 eV; (0/−1) at 0.70 eV. That puts (+2/+1) 1.44 eV, (+1/0) 0.90 eV and (0/−1) 0.78 eV below HSE06's conduction-band bottom.", "At a charge of +1, with one unpaired electron and 55% of the atoms' spin on one Rh, it has 4 As at 2.37 to 2.40 Å, where Al had 4 As at 2.44 Å. At a charge of −1, with three unpaired electrons and 56% of the atoms' spin on one Rh, it has 4 As at 2.43 Å, where Al had 4 As at 2.44 Å. At a charge of −2, with two unpaired electrons and 63% of the atoms' spin on one Rh, it has 4 As at 2.41 Å, where Al had 4 As at 2.44 Å.", "The defect's own relaxation in DD-RSH-CAM gained 0.01 eV at +2, 0.01 eV at +1, 0.01 eV at 0, 0.02 eV at −1, 0.02 eV at −2, 0.01 eV at −3 and 0.02 eV at −4.", "The following capture's numbers are only for information, and aren't settled, since one of its two states isn't counted as stable. At a charge of +1 the defect can capture an electron from the conduction-band bottom, which frees 1.16 eV. The atoms then move, by 3.1 amu^½ Å in mass-weighted distance, and give 0.19 eV to phonons, so the emission peaks at 0.97 eV. By the forces that set off that motion, the phonons' mean energy is 19 meV, and so the Huang–Rhys factor is 9.9. That makes the band 0.14 eV wide at half its height in the cold, and 0.24 eV at 300 K. The two states' parabolas cross 1.2 eV up, which is the classical barrier to capture without light. Any error in DD-RSH-CAM's gap passes into these energies. This capture is at the level (+1/0), 0.55 eV above the valence-band top and 1.16 eV below the conduction-band bottom. That isn't among the levels above, since the state at a charge of 0 misses being stable by 0.05 eV where it comes nearest. In that state, it has 4 As at 2.35 to 2.42 Å, where Al had 4 As at 2.44 Å.", "Where Rh has a partly filled d or f shell, its levels are less sure, since its starting structures and spins come from semilocal functionals, and a hybrid too can misplace such a shell. That near the conduction-band bottom, and at so high a charge, (−1/−2) may not lie in the gap at all, given the error of the correction for the cell's size. No sure result came of the search for a distortion that traps a hole at a charge of 0, so a lower state at a charge of +1 may have been missed."]}, "run_times": ["HSE06 single point, with a search for lower states, in our DFT code, 2 runs (64 atoms): 315 to 328 s each on 8 vCPUs (AMD EPYC).", "HSE06 relaxation, with a search for lower states, in our DFT code, 10 runs (64 atoms): 191 to 4,858 s each on 8 vCPUs (AMD EPYC, Intel Xeon).", "HSE06 band edges of the host in our DFT code, 2 runs (16 atoms): 33 s each on 16 vCPUs (AMD EPYC).", "HSE06 relaxation of the host's own cell in our DFT code (16 atoms): 37 s on 16 vCPUs (Intel Xeon).", "DD-RSH-CAM single point, with a search for lower states, in our DFT code, 2 runs (64 atoms): 414 to 690 s each on 8 vCPUs (AMD EPYC, Intel Xeon).", "DD-RSH-CAM relaxation, with a search for lower states, in our DFT code, 10 runs (64 atoms): 244 to 5,886 s each on 8 vCPUs (AMD EPYC, Intel Xeon).", "DD-RSH-CAM band edges of the host in our DFT code, 2 runs (16 atoms): 34 to 36 s each on 16 vCPUs (AMD EPYC).", "DD-RSH-CAM relaxation of the host's own cell in our DFT code (16 atoms): 61 s on 8 vCPUs (AMD EPYC).", "HSE06 single point of a reference in our DFT code, 2 runs (1 atoms): 7 to 16 s each on 8 vCPUs (AMD EPYC).", "r²SCAN single point, with a search for lower states, in our DFT code, 5 runs (64 atoms): 46 to 432 s each on 8 vCPUs (AMD EPYC, Intel Xeon).", "r²SCAN single point of a reference in our DFT code, 2 runs (1 atoms): 3 to 5 s each on 8 vCPUs (AMD EPYC).", "G₀W₀ of the host in our DFT code (16 atoms): 34 s on 16 vCPUs (Intel Xeon).", "G₀W₀ of a doped supercell in our DFT code, 2 runs (64 atoms): 183 to 190 s each on 16 vCPUs (AMD EPYC, Intel Xeon)."]}